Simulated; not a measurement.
{"material": "amorphous B₇₇C₁₂Si₆N₅ at 1.938 g/cm³", "nominal_atomic_percent": {"B": 77.0, "C": 12.0, "N": 5.0, "Si": 6.0}, "how_its_cells_were_made": "Learned potentials (NEPs) cooled 6 melts of about 100 atoms (starting temperature 2600 to 2900 K) at 5.8 to 6.4 K/ps, at the stated density. Of several coolings of each, the amorphous one of lowest energy was annealed by the learned potential PET-MAD. The amorphous ones were 6 from NEP89. VASP, in r²SCAN+rVV10 without spin, then relaxed each glass's atoms at 0 K. Springs hindered gas molecules from forming while it was hot. The density is an input. So fast a quench leaves far more dangling bonds than a real film has, and the composition may really crystallise or unmix.", "cell": "Number 1 of 6. One cell's values scatter about the glass's.", "atoms_in_the_cell": {"B": 77, "C": 12, "N": 5, "Si": 6}, "structure": {"method": "A learned potential's quench, last relaxed in r²SCAN+rVV10 by our DFT code.", "cubic_cell_side_angstrom": 10.135, "positions_angstrom": {"B": [[9.19, 5.33, 0.14], [1.89, 7.89, 6.11], [9.87, 4.74, 1.75], [0.99, 10.03, 8.82], [5.89, 8.86, 1.46], [9.12, 6.12, 8.7], [3.36, 8.27, 5.38], [9.58, 3.69, 0.38], [7.26, 2.81, 2.94], [7.46, 3.73, 8.65], [3.88, 10.11, 2.32], [6.55, 8.39, 5.0], [3.07, 6.74, 3.11], [0.66, 7.02, 5.34], [0.07, 2.03, 7.5], [5.5, 6.36, 1.66], [2.54, 0.09, 7.81], [0.03, 3.42, 4.64], [9.85, 1.26, 1.64], [7.34, 9.7, 4.04], [0.61, 5.98, 2.67], [9.86, 9.43, 2.43], [6.22, 9.94, 5.63], [1.24, 9.33, 7.08], [3.01, 8.68, 7.12], [2.02, 7.74, 4.45], [0.04, 2.94, 2.39], [7.33, 1.1, 5.06], [7.76, 4.17, 0.31], [6.99, 8.92, 6.92], [9.93, 8.64, 9.44], [6.44, 10.12, 2.66], [8.04, 4.72, 5.71], [8.81, 0.7, 4.26], [2.69, 0.15, 9.51], [1.56, 9.29, 0.36], [8.61, 9.36, 0.26], [3.39, 8.87, 0.12], [9.38, 6.46, 1.51], [1.69, 4.72, 3.19], [9.14, 0.14, 8.94], [9.82, 9.61, 6.37], [6.29, 5.15, 5.65], [8.04, 7.15, 2.43], [7.13, 10.04, 1.12], [0.41, 7.66, 6.99], [8.7, 3.84, 3.11], [7.45, 1.39, 1.94], [1.17, 0.16, 1.86], [6.78, 4.04, 1.79], [8.29, 2.7, 9.9], [8.43, 1.08, 0.49], [8.33, 3.53, 7.0], [9.87, 1.98, 10.12], [9.02, 5.65, 3.05], [7.6, 5.49, 9.35], [7.12, 0.73, 6.77], [8.74, 8.34, 6.99], [8.05, 8.0, 4.04], [6.73, 6.91, 9.81], [4.23, 7.41, 2.12], [8.05, 5.23, 7.56], [8.45, 10.0, 7.42], [7.04, 8.55, 0.19], [7.75, 7.44, 5.85], [8.83, 1.05, 6.12], [8.84, 1.95, 3.0], [6.77, 3.43, 5.68], [2.48, 0.87, 0.81], [9.38, 8.06, 5.29], [2.54, 1.05, 6.44], [1.58, 7.46, 2.69], [9.69, 8.21, 1.13], [5.29, 2.01, 3.76], [9.74, 2.64, 6.14], [3.83, 8.94, 8.61], [0.12, 5.76, 4.35]], "C": [[6.64, 2.41, 4.45], [6.78, 7.37, 1.34], [2.54, 0.84, 2.32], [9.67, 7.5, 8.26], [1.02, 8.66, 1.8], [9.06, 4.71, 4.48], [1.21, 3.26, 3.52], [5.02, 0.52, 3.22], [4.25, 8.86, 1.43], [7.32, 6.01, 6.36], [0.19, 1.28, 8.8], [9.15, 9.34, 3.9]], "N": [[2.99, 5.3, 3.31], [4.2, 2.95, 3.59], [5.67, 4.96, 2.08], [2.96, 1.17, 5.17], [5.25, 5.54, 4.74]], "Si": [[4.56, 4.6, 3.45], [4.89, 7.25, 4.49], [4.34, 10.06, 4.94], [2.67, 2.12, 3.65], [6.44, 2.56, 7.45], [5.84, 8.35, 8.54]]}}, "density": {"method": "It's an input.", "g_per_cm3": 1.94}, "pressure": {"method": "The static pressure at that density, in r²SCAN+rVV10 by our DFT code.", "known_error": "It was within 1.5 GPa of VASP's in 19 films. It depends on the quench, and isn't a prediction of a deposited film's stress.", "gpa": -7.2}, "thermal_conductivity": {"method": "Calculated by the harmonic theory of Allen and Feldman, in r²SCAN+rVV10 without spin, by our plane-wave PAW DFT code. That relaxed the cell's atoms again at its volume, to 0.003 eV/Å, and found its force constants by perturbation theory, at 500 eV and the k-point (¼, ¼, ¼). They were interpolated to 4×4×4 wavevectors. The long-ranged forces of the Born charges are left out in this cell, where the filled and empty levels at that k-point, which may be a defect's, lie within 0.5 eV, and the levels there are smeared by 0.05 eV. A mode's diffusivity sums its couplings to the others by the heat flux, and we gave that sum's delta function a Gaussian's standard deviation of 1.9 meV, which is four spacings of the lower half of the modes. The modes have Bose–Einstein statistics, and the structure is frozen at every temperature. Anharmonicity, the long free paths of sound waves, any electrons' heat and a film's interfaces are left out.", "known_error": "It failed its check, and can read far too low. For 17 films of silicon nitride, silicon and carbon at room temperature, it gave a median 0.7 of the measured value, and 0.4 to 1.0 for eight in ten. It told them apart no better than one constant does. Hydrogenated silicon came out at a third of the measured value, and a bulk diamond-like carbon at under a tenth. Three carbon films read 0.8 to 1.5 at room temperature, and 0.4 to 0.9 at 100 K.", "cautions": ["Some of these results are doubtful; see the notes after them."], "at_300_k_w_per_m_k": 1.18, "along_x_y_and_z_at_300_k_w_per_m_k": [1.02, 1.36, 1.17], "by_temperature_w_per_m_k": {"100 K": 0.388, "150 K": 0.656, "200 K": 0.88, "250 K": 1.05, "300 K": 1.18, "400 K": 1.36, "500 K": 1.46, "600 K": 1.52}, "notes_on_the_results": {"cautions": ["In this cell, halving or doubling the Gaussian changes the value at 100 K by 23%."]}}, "notes_on_the_results": {"remarks": ["The cells that count have small voids, as 3% of their volume lies over 2.5 Å from any atom."]}, "run_times": ["r²SCAN+rVV10 relaxation, perturbation theory and Allen–Feldman sums in our DFT code (100 atoms): 344 s on 16 vCPUs (AMD EPYC)."]}